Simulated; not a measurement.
{"formula": "BaGeO3", "space_group": "C2/c", "property": "point defect", "of": {"defect": "Nd on Ba's site", "site": ["Ba", "8f", 0.0869, 0.2404, 0.4993]}, "method": {"name": "HSE06 supercell at one k-point, with the atoms held where r²SCAN left them after a search in PBEsol, and corrected for its size, with the 4f electrons of Nd held in the core, as many as Nd³⁺ has", "program": "VASP 6.6.1, with our DFT code for the band gap and the permittivities, and pydefect 0.10.1 for the correction", "known_error": "This sort of defect wasn't checked systematically, but donors' levels deeper than 0.1 eV were 0.3 eV from measured ones on average, and anion vacancies' 0.5 eV; any level at which the 4f shell of Nd gains or loses an electron is missing, and so is any charge that needs one."}, "notes": ["Charges from +1 to −1 were calculated, in a supercell of 90 atoms whose images lie 11.7 Å apart. There, at one mean-value k-point, away from Γ, VASP relaxed twelve defect structures with PBEsol, and then, with r²SCAN, the best at each charge that the defect held. A relaxation stops, often at its first step in the second functional, once it is predicted to gain under 4 meV more in the first or 8 meV in the second, and that gain is counted. One that runs out of steps may have up to 50 meV left. The size correction (after Kumagai and Oba) uses a static permittivity of 7.2 to 8.8 by axis. Of two sites it is on the one that is lowest at a charge of +1, by 0.02 eV in PBEsol. Its other charges were started only there, and on another site its levels may differ.", "This Nd has its usual valence at a charge of +1, so at −1 the last electrons may be trapped on the host's atoms beside it. Only the nearest neighbours are listed, so longer bonds may be left out.", "The remaining notes are on the crystal's structure and ground state.", "The gap in r²SCAN is typically 20 to 30% too narrow, by our tests."], "caution": "Some of these results are doubtful; see the notes after them.", "structure": {"cell": {"a": 13.221, "b": 7.651, "c": 11.681, "beta": 111.69}, "sites": [["Ba", "4c", 0.25, 0.25, 0], ["Ba", "8f", 0.0869, 0.2404, 0.4993], ["Ge", "4e", 0, 0.8319, 0.25], ["Ge", "8f", 0.1243, 0.4577, 0.2468], ["O", "4e", 0, 0.3635, 0.25], ["O", "8f", 0.0479, 0.069, 0.8919], ["O", "8f", 0.1093, 0.3078, 0.7484], ["O", "8f", 0.1253, 0.409, 0.1037], ["O", "8f", 0.2212, 0.4085, 0.3885]], "relaxed_in": "r²SCAN", "starting_structure": "a calculated one from the Alexandria database"}, "values": {"host_band_gap_eV": 5.42, "stable_charges": null, "transition_levels": [{"charges": "+1/-1", "above_valence_band_eV": null, "below_conduction_band_eV": null}]}, "ground_state": {"method": "r²SCAN", "program": "our DFT code", "energy_above_hull_meV_per_atom": 0, "magnetic_order": "none"}, "notes_on_the_results": {"notes": ["VASP then ran HSE06 on three of the defect's structures and on the perfect cell, with the atoms held. Those are the states that were stable in r²SCAN or might become so, and the hybrid hasn't tested any other charge. The valence-band top is the perfect cell's highest level, moved by r²SCAN's step from its k-point to the true top, and the gap of 5.4 eV is HSE06's by our DFT code.", "As the Fermi level rises through the gap, the defect's charge seems to go from +1 to −1. (+1/−1) isn't settled: at a charge of 0, the study in r²SCAN, with self-interaction taken out, traps its electron, and the hybrid binds it less than that study does, and by under 0.6 eV if at all, on a structure from that study. Whatever that state's energy, the charges +1 and −1 cross 4.62 eV above the valence-band top and 0.80 eV below the conduction-band bottom, so the donor level is at least that deep. The charge of −1 may not be stable at all, since the state at a charge of 0 may lie lower.", "Counting from the valence-band top, the study from r²SCAN's energies, in the same gap, has (+1/0) at 4.25 eV; (0/−1) unsettled at 4.83 eV. That study's energy at a charge of 0 isn't plain r²SCAN's, whose self-interaction tends to spread a carrier. The trapped electron's energy is taken from its orbital, as calculated in the same structure without that carrier. Not all of that study's levels are settled.", "At a charge of +1, it has 8 O at 2.41 to 2.71 Å, where Ba had 8 O at 2.64 to 2.91 Å. At a charge of −1, it has 8 O at 2.14 to 2.84 Å, where Ba had 8 O at 2.64 to 2.91 Å, and one O atom has moved 1.2 Å off its site.", "With self-interaction taken out, the study in r²SCAN traps an electron 1.17 eV from the conduction-band bottom, at a charge of 0. Methods can differ by half an eV or more on such a carrier, even on one structure.", "The 4f electrons of Nd are held in the core, so any band edge, level or trapping that they would bring is left out. At a charge of −1 the extra electrons spread widely from each of the search's usual starting structures that settled in PBEsol, whose conduction band lies too low. So four distorted starting structures were relaxed again at a k-point where that band lies 0.49 eV higher. The lowest structure that kept those electrons localised was relaxed in r²SCAN at the usual k-point, and kept them there too.", "These further numbers aren't settled. A state at a charge of 0 isn't counted, since a carrier is bound less than in r²SCAN with its self-interaction taken out. If it is counted, then by HSE06's own states, at +1, 0 and −1, the metastable (+1/0) lies 0.42 eV below the conduction-band bottom.", "HSE06 often makes so wide a gap too narrow, by a few tenths of an eV or, in the widest, by over 2 eV, so levels may lie further from one edge or both than is given, and one just inside the true gap may be missed."]}, "run_times": {"this_property": ["Our DFT code, r²SCAN single point (30 atoms, 18 k-points): 13 s on 4 vCPUs (AMD EPYC).", "Our DFT code, HSE06 single point with band energies (30 atoms, 15 k-points, bands at 1 k-point): 3.1 min on 16 vCPUs (AMD EPYC).", "Our DFT code, r²SCAN single point with band energies (30 atoms, 42 k-points, bands at 4 k-points): 9 s on 16 vCPUs (AMD EPYC).", "Our DFT code, r²SCAN DFPT Γ-point phonons, permittivity and Born charges with their ground state (30 atoms, 18 k-points, further k-points of its own for the field's response): 1.8 min on 16 vCPUs (AMD EPYC).", "pydefect, finite-size charge corrections, 22 runs: 2 to 4 s each on 4 vCPUs (AMD EPYC), summing to 60 s.", "Its runs, timed or not, include those on the perfect crystal, and the semilocal search for the defect's structures."]}}